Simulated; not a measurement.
{"formula": "SrNpAs2", "space_group": "R-3m", "property": "relaxed structure and formation energy", "method": {"name": "r²SCAN+rVV10", "program": "dft", "known_error": "On compounds of Pa to Cm in our tests, with or without rVV10, it missed over 50 measured formation enthalpies by 0.07 to 0.08 eV per atom and 147 volumes by 2.2% on average."}, "notes": ["A learned potential took the relaxation's first steps, and DFT finished it. No distortion of lower symmetry was looked for, except any that an order of spins or orbitals brings, so the crystal may be unstable against one.", "The values with spin–orbit coupling rest on a further run, with no atom moved and the spins started along c. All the others leave it out. With Pa to Cm we haven't tested the coupling's effect on the formation energy against measurement, and it can differ much between functionals and between programs.", "The hull is built from a list of measured and predicted phases of these elements, in the same method. Most of those were relaxed by a learned potential and then loosely by DFT, which in a few left the potential's cell as it was.", "In our tests the cohesive energies of Th to Cm missed by up to 1 eV per atom.", "The states at the Fermi level are averaged over about 0.1 eV.", "Our list of phases has no other structure of this formula, so none was compared.", "A partly filled 5f shell has several states in r²SCAN, and a calculation can end in one that is up to 0.1 eV per atom above the lowest, with another gap and another ranking of the magnetic orders. In our tests, r²SCAN's volumes for metals with moments on uranium, plutonium or americium ran from 6% too small to 15% too large.", "The moments on neptunium are the spins alone, without the orbital moment, which opposes the spin and is usually as large or larger. The real moments on neptunium, and their order, may be quite different, and in many such metals they vanish.", "Neptunium has no stable isotope, so this crystal is radioactive.", "DFT can miss strong correlation in the 5f bands of neptunium, so the real states at the Fermi level may be quite different.", "r²SCAN+rVV10 can give a metal moments that are too large, or that the real one lacks, and can choose the wrong order."], "caution": "Some of these results are doubtful; see the notes after them.", "structure": {"cell": {"a": 4.232, "c": 21.498}, "sites": [["Sr", "3a", 0, 0, 0], ["Np", "3b", 0, 0, 0.5], ["As", "6c", 0, 0, 0.24]], "relaxed_in": "r²SCAN+rVV10", "before_relaxation": {"source": "a calculated one from the Open Quantum Materials Database", "space_group": "R-3m", "cell": {"a": 4.254, "c": 21.279}, "sites": [["Sr", "3a", 0, 0, 0], ["Np", "3b", 0, 0, 0.5], ["As", "6c", 0, 0, 0.2382]]}}, "values": {"formation_energy_eV_per_atom": -1.341, "energy_above_hull_meV_per_atom": 0, "cohesive_energy_eV_per_atom": 4.59, "band_gap_eV": 0.0, "states_at_fermi_level_per_eV_per_atom": 0.32, "unenhanced_sommerfeld_coefficient_mJ_per_K2_per_mol_of_atoms": 0.75, "density_g_per_cm3": 7.09, "volume_Å3_per_atom": 27.79, "magnetic_order": "antiferromagnetic", "kind_of_order_is_decided_in_this_method": false, "net_moment_μB_per_formula_unit": 0.0, "formation_energy_with_spin_orbit_eV_per_atom": -1.332, "band_gap_with_spin_orbit_eV": 0.0, "states_at_fermi_level_with_spin_orbit_per_eV_per_atom": 0.59, "dimensions_of_bonding": 3, "is_polar": false, "nearest_neighbours_Å": {"Np–As": 2.91, "Sr–As": 3.16}, "neighbours": {"Sr": "6 As at 3.16 Å [SrAs₆ octahedron, angles 84 to 96°]", "Np": "6 As at 2.91 Å [NpAs₆ octahedron, angles 87 to 93°]", "As": "3 Np at 2.91 Å and 3 Sr at 3.16 Å"}, "lowest_mixture_of_other_formulas": [{"formula": "NpAs", "space_group": "Fm-3m", "share_of_atoms": 0.5, "formation_energy_eV_per_atom": -1.298, "structure_is_from": "the Materials Project"}, {"formula": "SrAs", "space_group": "P-62m", "share_of_atoms": 0.5, "formation_energy_eV_per_atom": -1.297, "structure_is_from": "the Materials Project"}]}, "notes_on_the_results": {"notes": ["Through its 6 As, Sr shares edges with 6 Sr and 6 Np, and corners with 6 Np. Through its 6 As, Np shares edges with 6 Sr and 6 Np, and corners with 6 Sr.", "The formation energy is relative to fcc Sr (ferromagnetic in r²SCAN+rVV10, unlike the real metal; the moments lower that metal by about 8 meV per Sr atom), α-Np and grey As.", "The relaxed crystal is itself among the listed phases, one from OQMD.", "The magnetic order is undecided, since the lowest states are too close to rank with confidence.", "Spin–orbit coupling's change in the states at the Fermi level is so large that it may come from a sharp peak in the density of states, and is then unreliable."]}, "run_times": {"relaxation_and_ground_state": ["The learned potential PET-OMat, first guess at the structure, which DFT may not use (4 atoms): 7 s on 4 vCPUs (Intel Xeon).", "r²SCAN+rVV10 single point, 6 runs (spin-polarised): from 23 s (4 atoms, 432 k-points, light settings) to 60 s (8 atoms, 169 k-points, light settings) on 4 vCPUs (Intel Xeon), summing to 3.4 min.", "r²SCAN+rVV10 single point, 7 runs (spin-polarised): from 16 s (4 atoms, 1,600 k-points, light settings) to 92 s (16 atoms, 400 k-points, light settings) on 16 vCPUs (Intel Xeon), summing to 4.9 min.", "r²SCAN+rVV10 relaxation, 2 runs (4 atoms, spin-polarised): 39 s (392 k-points, 5 steps) and 1.7 min (2,048 k-points, 4 steps) on 16 vCPUs (Intel Xeon).", "r²SCAN+rVV10 single point with band energies (8 atoms, 1,024 k-points, bands at 111 k-points, spin-polarised): 36 s on 16 vCPUs (Intel Xeon).", "r²SCAN+rVV10 single point with density of states (8 atoms, 100 k-points, 800-point k-mesh for the density of states, spin-polarised): 19 s on 16 vCPUs (Intel Xeon).", "r²SCAN+rVV10+SOC single point with density of states (8 atoms, 100 k-points, 800-point k-mesh for the density of states): 3.8 min on 16 vCPUs (Intel Xeon).", "Together these used 3.4 vCPU-hours."]}}